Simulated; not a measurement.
{"formula": "Co8Si", "space_group": "I4/mmm", "property": "magnetic ground state among collinear orders", "method": {"name": "r²SCAN", "program": "dft", "known_error": "On metals of V to Ni other than oxides and halides in our tests, it told rightly whether a magnet has a net moment or is an antiferromagnet in 82 of 96, made strong magnets' net moments 14% too large on average, and gave moments to 13 of 22 that have no magnetic order. Its competing phases and elements may have used one too. Put on one zero, their energies agreed within 0.13 meV per atom in nine of ten, but about one magnetic run in fifty ended in another state."}, "notes": ["The moments are spins alone, and a site's is that within a sphere whose radius is about 0.4 of its atom's shortest bond.", "A label such as Co1 counts that element's sites, in the structure's order.", "Moments that are too large can reverse the polarisation's sign, as they do in iron.", "r²SCAN puts the magnetic metals Cr, Fe and Co too low in energy beside many of their compounds, so one that has been made can seem unstable, most of all where that element is among its competing phases.", "In our tests r²SCAN made most magnetic metals' net moments too large, a few by over half. A weak moment can be several times too large, and even a large one may not be real."], "caution": "Some of these results are doubtful; see the notes after them.", "structure": {"cell": {"a": 7.429, "c": 3.535}, "sites": [["Co", "8h", 0.3322, 0.3322, 0], ["Co", "8i", 0.336, 0, 0], ["Si", "2a", 0, 0, 0]], "relaxed_in": "r²SCAN", "starting_structure": "a calculated one from the Alexandria database"}, "values": {"magnetic_order": "ferromagnetic", "kind_of_order_is_decided_in_this_method": true, "net_moment_μB_per_formula_unit": 13.86, "magnetisation_T": 1.66, "site_moments_μB": {"Co1": 1.81, "Co2": 1.86, "Si": -0.05}, "spin_polarisation_at_fermi_level_percent": -53, "list_of_orders": [{"order": "parallel spins", "energy_meV_per_magnetic_atom": 0}, {"order": "spins opposed in all of the Co2–Co2 pairs at 2.44 Å, half of the Co1–Co2 pairs at 2.47 Å and half of the Co2–Co2 pairs at 2.47 Å", "energy_meV_per_magnetic_atom": 154}, {"order": "spins opposed in none of the Co2–Co2 pairs at 2.44 Å, none of the Co1–Co2 pairs at 2.47 Å and half of the Co2–Co2 pairs at 2.47 Å", "energy_meV_per_magnetic_atom": 183}]}, "ground_state": {"method": "r²SCAN", "program": "dft", "energy_above_hull_meV_per_atom": 55}, "notes_on_the_results": {"notes": ["By their coarse meshes of k-points, the list's energies can be several meV off.", "The polarisation is averaged over about 0.1 eV, and is negative since it favours the minority spin.", "This is the lowest state found from 11 collinear starts. The list's distances and energies, per Co, are from rougher runs with fewer k-points, on the structure relaxed from parallel spins. With the two compared states relaxed and with the full k-points, the best other state lies 131 meV per Co higher. The list leaves out further states, from +224 up."]}}